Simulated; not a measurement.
{"formula": "ScMgSn", "space_group": "P4/nmm", "property": "Mössbauer parameters", "of": {"nucleus": "119Sn"}, "method": {"name": "r²SCAN", "program": "dft", "known_error": "In our tests its isomer shifts missed 27 measured ones by 0.12 mm/s on average, and its splittings were typically a quarter off, and too large for tin(II)."}, "notes": ["The parameters are for atoms at rest. Velocities are for the γ ray of 23.87 keV. The splitting has the sign of eQVzz, for the excited level's tabulated quadrupole moment Q of −132 mb (Stone, IAEA, INDC(NDS)-0833, 2021).", "The hyperfine field rests on the calculated magnetic order, leaves out its orbital and dipolar parts, and isn't given as a value. At Sb in Pd₂MnSb it was 15% too large (Phys. Rev. C 13, OSTI 7362589).", "The isomer shift is against CaSnO₃ or SnO₂, from the density at the nucleus by a straight line that is fitted to the measured shifts of 27 sites. How well it ranks similar crystals hasn't been tested.", "Spin–orbit coupling is left out, which can move the gradients at and beside Sn. In our tests it moved some heavy elements' by next to nothing, and Bi's in Bi₂Se₃ by over half.", "The gradients are those of the magnetic state, whose order, uneven filling of the orbitals or slight distortion can give a site a gradient or an asymmetry that the structure's symmetry forbids."], "caution": "The crystal's structure or ground state is in some doubt; see the notes after the results.", "values": {"sites": {"Sn": {"isomer_shift_mm_per_s": 1.84, "quadrupole_splitting_mm_per_s": -0.78, "Vzz_1e21_V_per_m2": 9.4, "asymmetry": 0, "Vzz_axis": "along c (towards a neighbouring Sc)", "contact_hyperfine_field_T": null}}}, "structure": {"origin_choice": 2, "cell": {"a": 4.239, "c": 7.687}, "sites": [["Sc", "2c", 0.25, 0.25, 0.3498], ["Mg", "2a", 0.75, 0.25, 0], ["Sn", "2c", 0.25, 0.25, 0.7304]], "relaxed_in": "r²SCAN", "starting_structure": "a calculated one from the Alexandria database"}, "ground_state": {"method": "r²SCAN", "program": "dft", "energy_above_hull_meV_per_atom": 80, "magnetic_order": "antiferromagnetic"}, "notes_on_the_results": {"notes": ["At Sn the calculation gives a contact hyperfine field of size 3.1 T.", "By Löwdin's projections, Sn's valence shell holds 1.55 s and 3.85 p electrons, of which the p orbital along the axis of Vzz holds 1.27 electrons, and the two across it 1.29 each on average. These counts move charge from anions to cations, so they compare only between sites with like neighbours, and to about 0.03 electron. In our tests an imbalance of under 0.2 electron followed the gradient poorly. In a few test crystals an s electron was worth about +3.6 mm/s of shift, and a p electron −0.4.", "The remaining notes are on the crystal's structure and ground state.", "The crystal lies 80 meV per atom above another structure of this formula, one from our own calculations in space group I4/mmm.", "Only some starts reach its moments, and DFT often gives such a metal moments that the real one lacks, so this one's may not be real."]}, "run_times": {"this_property": ["r²SCAN single point with electric field gradients, 2 runs (12 atoms, spin-polarised): 28 s (324 k-points) and 41 s (726 k-points) on 16 vCPUs (Intel Xeon).", "r²SCAN single point (12 atoms, 324 k-points, spin-polarised): 30 s on 16 vCPUs (Intel Xeon).", "Together these used 26 vCPU-minutes."]}}